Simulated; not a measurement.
{"formula": "Ag2Cu2TiS4", "space_group": "I-42m", "property": "elastic stiffness", "method": {"name": "r²SCAN, from the stresses under strains of about 1% with the atoms relaxed, at 0 K", "program": "dft", "known_error": "In our tests of r²SCAN on semiconductors and insulators without moments, the bulk modulus was typically 6% from the measured one (167 crystals), and the shear modulus 4%, mostly too high (57)."}, "notes": ["The constants are the independent ones, in Voigt's notation, with x along a and y in the plane of a and b.", "The first three moduli are a polycrystal's, as Hill's means of Reuss's and Voigt's bounds, and they give the sound speeds and the Debye temperature. The hydrostatic bulk modulus is a single crystal's, in the limit of zero pressure. The minimum conductivity is Cahill's estimate of what vibrations alone would carry in the same solid fully disordered, at high temperature, and isn't the crystal's.", "An elastically stable crystal can still have unstable vibrations.", "The remaining notes are on the crystal's structure and ground state.", "r²SCAN puts Cu's and Ag's filled d levels too high, so such a compound's gap is typically 0.6 to 1.1 eV too narrow, and can close."], "values": {"bulk_modulus_GPa": 64.3, "shear_modulus_GPa": 22.4, "young_modulus_GPa": 60.2, "poisson_ratio": 0.34, "elastically_stable": true, "elastic_constants_GPa": {"C11": 102, "C12": 40.5, "C13": 50.2, "C33": 92.1, "C44": 15.9, "C66": 33.5}, "density_g_per_cm3": 4.82, "hydrostatic_bulk_modulus_GPa": 64.3, "bulk_modulus_bounds_GPa": [64.3, 64.3], "shear_modulus_bounds_GPa": [21.3, 23.5], "universal_anisotropy_index": 0.52, "bulk_over_shear_modulus": 2.87, "young_moduli_along_x_y_z_GPa": [72.8, 72.8, 56.9], "linear_compressibilities_along_x_y_z_per_TPa": [5.15, 5.15, 5.24], "longitudinal_sound_speed_km_per_s": 4.42, "transverse_sound_speed_km_per_s": 2.15, "mean_sound_speed_km_per_s": 2.42, "debye_temperature_K": 266, "minimum_lattice_thermal_conductivity_W_per_m_K": 0.66}, "structure": {"cell": {"a": 5.528, "c": 11.691}, "sites": [["Ag", "4e", 0, 0, 0.2545], ["Cu", "4c", 0, 0.5, 0], ["Ti", "2a", 0, 0, 0], ["S", "8i", 0.2453, 0.2453, 0.107]], "relaxed_in": "r²SCAN", "starting_structure": "a calculated one, made by putting other elements into a structure from the Materials Project or the Crystallography Open Database and relaxing it with the learned potential PET-OMat"}, "ground_state": {"method": "r²SCAN", "program": "dft", "energy_above_hull_meV_per_atom": 0, "magnetic_order": "none"}, "run_times": {"this_property": ["r²SCAN relaxation in a fixed cell for the elastic constants, 2 runs (9 atoms, 147 k-points, 5 steps): 18 s each on 16 vCPUs (AMD EPYC).", "r²SCAN relaxation in a fixed cell for the elastic constants, 3 runs (9 atoms, 147 k-points): from 14 s (1 step) to 43 s (5 steps) on 4 vCPUs (AMD EPYC), summing to 98 s.", "Together these used 16 vCPU-minutes."]}}